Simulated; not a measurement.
{"formula": "CaTaWO6", "space_group": "P4_2nm", "property": "refractive index and optical absorption", "method": {"name": "r²SCAN+U by independent particles, moved to HSE06's gap, without excitons, local fields, phonons or spin–orbit coupling", "program": "dft", "known_error": "We have no test on magnets, and in our tests on 54 other crystals with direct gaps over 1.2 eV, it missed the refractive index measured below the gap by 3% on average."}, "notes": ["In a magnet one shift for all transitions is crude, and those within an ion's own shell, which colour many such crystals, are missing. If p, d or f levels of W form a band edge, spin–orbit coupling mixes them, which can brighten a weak or forbidden transition, though not one that parity forbids, and can shrink the spread between polarisations.", "Spin–orbit coupling, which is left out, may change the gap and this spectrum.", "The onsets share the error of HSE06's gap. In our one test on a magnet of a 4d or 5d metal HSE06's gap was about 2 eV wider than the measured one, and in 44 magnetic insulators of 3d metals it missed by 0.7 eV on average.", "The remaining notes are on the crystal's structure and ground state.", "The gap in r²SCAN+U may be too narrow, but a U on Mo or W can also open a gap in a crystal that is really a metal.", "The magnetic orders were compared without spin–orbit coupling, which is strong on W, and can change which is lowest.", "r²SCAN+U can choose the wrong magnetic order, or give one to a crystal that really has none.", "A U can give moments to a compound with one d electron that really has none, as it does the metal SrVO₃, and VO₂, whose ions really pair."], "caution": "Some of these results are doubtful; see the notes after them.", "structure": {"cell": {"a": 4.826, "c": 9.645}, "sites": [["Ca", "2a", 0, 0, 0], ["Ta", "2a", 0, 0, 0.3391], ["W", "2a", 0, 0, 0.6684], ["O", "4c", 0.1754, 0.1754, 0.5031], ["O", "4c", 0.2176, 0.2176, 0.8145], ["O", "4c", 0.2226, 0.2226, 0.1936]], "relaxed_in": "r²SCAN+U (U = 3 eV on W)", "starting_structure": "a calculated one from the Alexandria database"}, "values": {"refractive_index_at_long_wavelengths": 2.32, "electronic_permittivity": 5.38, "refractive_index_at_589_nm": 2.34, "refractive_index_at_589_nm_by_polarisation": {"across c": 2.4, "along c": 2.21}, "birefringence_at_long_wavelengths": 0.012, "birefringence_at_589_nm": 0.187, "abbe_number": null, "onset_of_direct_absorption_at_1_per_μm_eV": 1.61, "onset_above_band_gap_eV": 0.16, "onset_of_direct_absorption_at_10_per_μm_eV": 3.42, "direct_absorption_at_589_nm_per_μm": 3.1, "efficiency_of_an_ideal_solar_cell_0.5_μm_thick_by_direct_absorption_percent": 25.2}, "ground_state": {"method": "r²SCAN+U", "program": "dft", "energy_above_hull_meV_per_atom": 93, "magnetic_order": "ferromagnetic"}, "notes_on_the_results": {"notes": ["Every transition is moved down by 0.15 eV, which makes the least direct gap 1.51 eV, as in HSE06. The band gap in HSE06 is 1.45 eV, and without phonons nothing is absorbed between the two.", "The transition across r²SCAN+U's least direct gap, at Γ, is forbidden or nearly so: its Kane energy 2|p|²/m is under 0.01 eV. The first transition at that point whose mean Kane energy is 1 eV or more lies 2.06 eV higher.", "Some polarisation reaches 1 per μm at 1.59 eV, and at 1.67 eV all of them do, a spread of 0.09 eV. By axis, it is first reached at 1.59 eV across c and 1.67 eV along c.", "Up to 9 eV, the mean ε₂, smoothed by 0.1 eV, has peaks of 1.6 at 1.8 eV, 4.8 at 4.9 eV and 5.8 at 5.9 eV.", "Light of 589 nm lies above the direct gap, so the index there is the real part of a complex one, which we haven't tested and which can change fast with the wavelength. The mean index rises by 0.0821 from 656 to 486 nm, for an Abbe number of 16.3, which doesn't count, since the crystal absorbs at or near those wavelengths.", "Sunlight (AM1.5G) offers 30.8 mA/cm² above the band gap of 1.45 eV, of which a film 500 nm thick on a mirror, with no reflection at its front, absorbs 23.8 by direct transitions. With only the radiative loss of a perfect absorber with that gap, a film's efficiency would be 25.2%.", "HSE06 can hold up moments and open a false gap in a compound of a 4d or 5d metal that is really a metal, as many ruthenates and molybdates are.", "The remaining notes are on the crystal's structure and ground state.", "The lowest calculated mixture of competing phases rests on the fitted energy of W, with which that metal's compounds are usually off by 0.1 eV for each of its atoms, and seldom by over 0.3. Alloys and other metal-rich compounds of W are left out in r²SCAN+U, and one of them might lower the mixture."]}, "run_times": {"this_property": ["HSE06 single point with band energies, 2 runs (18 atoms, 75 k-points, bands at 9 k-points, spin-polarised): 65 to 89 s each on 16 vCPUs (AMD EPYC).", "PBEsol+U single point, 2 runs (18 atoms, 18 k-points, spin-polarised): 10 to 12 s each on 4 vCPUs (AMD EPYC).", "PBEsol+U search for the lowest filling of the orbitals (18 atoms, 18 k-points, spin-polarised, light settings): 62 s on 4 vCPUs (AMD EPYC).", "r²SCAN+U single point with independent-particle optics (18 atoms, 256 k-points, 155 bands, k·p interpolation between the k-points, spin-polarised): 68 s on 16 vCPUs (AMD EPYC).", "r²SCAN+U single point with independent-particle optics (18 atoms, 256 k-points, 1 k-point for the optics, 56 empty bands, spin-polarised): 43 s on 16 vCPUs (AMD EPYC).", "Together these used 76 vCPU-minutes."]}}